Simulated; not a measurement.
{"formula": "Sr3CaNp2N6", "space_group": "C2/m", "property": "electric field gradients and quadrupole couplings", "method": {"name": "r²SCAN", "program": "dft", "known_error": "In our tests on 74 crystals, none a known magnet or with a U, 83 quadrupole couplings lay typically 10% from the measured ones, but small ones can be far off, and in four salts with nearly degenerate d orbitals Fe's Mössbauer splittings were mostly 1.6 to 3 times too large."}, "notes": ["The gradients are for atoms at rest. Vzz is the tensor's principal value of largest size. A coupling is the size of eQVzz/h, for the isotope's tabulated quadrupole moment Q (Stone, IAEA, INDC(NDS)-0833, 2021). A site's number counts its element's sites in the structure's order.", "Spin–orbit coupling is left out, which can move the gradients at and beside Np. In our tests it moved some heavy elements' by next to nothing, and Bi's in Bi₂Se₃ by over half.", "The remaining notes are on the crystal's structure and ground state.", "A partly filled 5f shell has several states in r²SCAN, and a calculation can end in one that is up to 0.1 eV per atom above the lowest, with another gap and another ranking of the magnetic orders.", "The ground state's moments on neptunium are the spins alone, without the orbital moments that spin–orbit coupling brings. The real moments on neptunium, and their order, may be quite different, or they may vanish.", "r²SCAN puts the filled 5f levels of neptunium too high and the empty ones too low, so the real gap may be much wider than r²SCAN's.", "With spin–orbit coupling a gap in r²SCAN is usually too narrow, so it needn't be nearer the real one than the gap without.", "r²SCAN can choose the wrong magnetic order, or give one to a crystal that really has none."], "caution": "The crystal's structure or ground state is in some doubt; see the notes after the results.", "structure": {"cell": {"a": 15.186, "b": 3.669, "c": 7.345, "beta": 105.41}, "sites": [["Sr", "2a", 0, 0, 0], ["Sr", "4i", 0.337, 0, 0.6606], ["Ca", "2c", 0, 0, 0.5], ["Np", "4i", 0.3321, 0, 0.1766], ["N", "4i", 0.1655, 0, 0.6167], ["N", "4i", 0.1887, 0, 0.0822], ["N", "4i", 0.4723, 0, 0.2378]], "relaxed_in": "r²SCAN", "starting_structure": "a calculated one from the Alexandria database"}, "values": {"sites": {"Sr1": {"Vzz_1e21_V_per_m2": 11.4, "asymmetry": 0.58, "isotope": "87Sr", "quadrupole_coupling_size_MHz": 83.9, "highest_NQR_line_MHz": 13.6}, "Sr2": {"Vzz_1e21_V_per_m2": -6.72, "asymmetry": 0.23, "isotope": "87Sr", "quadrupole_coupling_size_MHz": 49.6, "highest_NQR_line_MHz": 8.23}, "Ca": {"Vzz_1e21_V_per_m2": -5.47, "asymmetry": 0.27, "isotope": "43Ca", "quadrupole_coupling_size_MHz": 5.39, "highest_NQR_line_MHz": 1.15}, "Np": {"Vzz_1e21_V_per_m2": null}, "N1": {"Vzz_1e21_V_per_m2": -1.46, "asymmetry": 0.55, "Vzz_axis": "along its bonds to Ca and Sr", "isotope": "14N", "quadrupole_coupling_size_MHz": 0.722, "highest_NQR_line_MHz": 0.64}, "N2": {"Vzz_1e21_V_per_m2": -0.77, "asymmetry": 0.62, "Vzz_axis": "towards a neighbouring Np", "isotope": "14N", "quadrupole_coupling_size_MHz": 0.38, "highest_NQR_line_MHz": 0.344}, "N3": {"Vzz_1e21_V_per_m2": 0.55, "asymmetry": 0.33, "isotope": "14N", "quadrupole_coupling_size_MHz": 0.271, "highest_NQR_line_MHz": 0.226}}}, "ground_state": {"method": "r²SCAN", "program": "dft", "energy_above_hull_meV_per_atom": 7, "magnetic_order": "antiferromagnetic"}, "notes_on_the_results": {"notes": ["In 10²¹ V/m², Vzz comes out as +25.9 (asymmetry 0.26) at Np. That isn't given as a value, since the f shell may be partly filled, and this calculation can't be relied on for which of its orbitals are filled.", "By Löwdin's projections, N1's p orbital along the axis of Vzz holds 1.43 electrons, and the two across it 1.35 each on average; N2's p orbital along the axis of Vzz holds 1.32 electrons, and the two across it 1.34 each on average; N3's p orbital along the axis of Vzz holds 1.36 electrons, and the two across it 1.35 each on average. These counts move charge from anions to cations, so they compare only between sites with like neighbours, and to about 0.03 electron. In our tests an imbalance of under 0.2 electron followed the gradient poorly.", "The gradients are those of the magnetic state, whose order, uneven filling of the orbitals or slight distortion can give a site a gradient or an asymmetry that the structure's symmetry forbids. Where it makes a site's atoms differ, the largest is given. Vzz runs from +24.9 to +25.9 at Np. An NQR line leaves out the hyperfine field of that order, which would split it.", "The remaining notes are on the crystal's structure and ground state.", "In its magnetic order, a distortion strains the crystal by up to 0.2% and shifts atoms by up to 0.03 Å, which is averaged out in the structure that is given.", "The ground state's band edges weren't searched for again with spin–orbit coupling, so its gap with that may be too wide."]}, "run_times": {"this_property": ["r²SCAN single point with electric field gradients, with its SCF unconverged, 2 runs (48 atoms, 72 k-points, spin-polarised): 9.1 to 19 min each on 16 vCPUs (AMD EPYC).", "r²SCAN single point with electric field gradients (48 atoms, 72 k-points, spin-polarised): 37 min on 32 vCPUs (Intel Xeon).", "r²SCAN single point, with its SCF unconverged (48 atoms, 72 k-points, spin-polarised): 21 min on 16 vCPUs (Intel Xeon).", "r²SCAN single point (48 atoms, 72 k-points, spin-polarised): 51 min on 32 vCPUs (Intel Xeon).", "Together these used 59 vCPU-hours."]}}